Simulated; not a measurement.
{"formula": "CaMgAuGa", "space_group": "Cmc2_1", "property": "Mössbauer parameters", "of": {"nucleus": "197Au"}, "method": {"name": "r²SCAN", "program": "dft", "known_error": "Those of linear gold(I) were 11 to 38% too small, and those of square-planar gold(III) up to 1.9 mm/s off, most of all where the measured one is near zero."}, "notes": ["Spin–orbit coupling is left out, which can move the gradients at and beside Au. In our tests it moved some heavy elements' by next to nothing, and Bi's in Bi₂Se₃ by over half.", "The line was fitted to shifts from −1.47 to +2.45 mm/s, so one outside that range may be further off."], "structure": {"cell": {"a": 4.444, "b": 10.262, "c": 7.5}, "sites": [["Ca", "4a", 0, 0.0691, 0], ["Mg", "4a", 0, 0.3559, 0.1814], ["Au", "4a", 0, 0.2182, 0.4895], ["Ga", "4a", 0, 0.3544, 0.794]], "relaxed_in": "r²SCAN", "starting_structure": "a calculated one from the Open Quantum Materials Database"}, "values": {"sites": {"Au": {"isomer_shift_mm_per_s": null, "quadrupole_splitting_mm_per_s": 2.5, "Vzz_1e21_V_per_m2": 23.5, "asymmetry": 0.14, "Vzz_axis": "at 78° to its shortest bond (to Ga)"}}}, "ground_state": {"method": "r²SCAN", "program": "dft", "energy_above_hull_meV_per_atom": 49, "magnetic_order": "none"}, "notes_on_the_results": {"notes": ["The parameters are for atoms at rest. Velocities are for the γ ray of 77.3 keV. The splitting has the sign of eQVzz, for the ground level's tabulated quadrupole moment Q of +547 mb (Stone, IAEA, INDC(NDS)-0833, 2021).", "At Au the isomer shift comes out as +5.16 mm/s.", "By Löwdin's projections in the DFT code, Au's d orbitals hold 9.66 electrons, and dxy + dx²−y² − (dxz + dyz)/2 − dz² is −0.03, with z along the axis of Vzz. These counts move charge from anions to cations, so they compare only between sites with like neighbours, and to about 0.03 electron. A positive imbalance makes Vzz more positive, but uneven p orbitals, which aren't counted, often outweigh it.", "The isomer shift is against a source in Pt, from the density at the nucleus by a straight line that is fitted to the measured shifts of 12 sites. It misses those by nearly a fifth of their range, so the shift isn't given as a value."]}, "run_times": {"this_property": ["r²SCAN single point with electric field gradients (8 atoms, 2,240 k-points): 1.9 min on 4 vCPUs (Intel Xeon).", "r²SCAN single point with electric field gradients on a coarser k-mesh as a check (8 atoms, 1,344 k-points): 2.3 min on 4 vCPUs (Intel Xeon).", "r²SCAN single point (8 atoms, 540 k-points): 49 s on 4 vCPUs (AMD EPYC).", "Together these used 20 vCPU-minutes."]}}